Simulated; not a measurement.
{"formula": "RbSmMo2O8", "space_group": "Pbcn", "property": "point defect", "of": {"defect": "Sm vacancy"}, "method": {"name": "HSE06 supercell at one k-point, with the atoms held where r²SCAN left them after a search in PBEsol, and corrected for its size", "program": "VASP 6.6.1, with our DFT code for the band gap and the permittivities, and pydefect 0.10.1 for the correction"}, "notes": ["At a charge of −1 or above, the vacancy's holes can bond the anions around it in many ways. So further starting structures brought those anions together, or moved one towards the empty site. The most promising new structures, if any, were also relaxed in r²SCAN, and count where it finds them clearly lower. A still lower one isn't ruled out.", "Only the nearest neighbours are listed, so longer bonds may be left out.", "The remaining notes are on the crystal's structure and ground state.", "Sm is calculated as trivalent, with its 4f electrons held in the core, so their moment and levels are left out. Its PAW file is pslibrary's, regenerated with an added f projector that was set by agreement with VASP.", "Sm's empty 4f level may really lie below the conduction band, and narrow the gap.", "The gap in r²SCAN is usually too narrow, unless a real 4f level lies inside it."], "caution": "Some of these results are doubtful; see the notes after them.", "values": {"host_band_gap_eV": 5.11, "stable_charges": [1, 0, -1, -3], "further_charges_may_be_stable": true, "transition_levels": [{"charges": "+1/0", "above_valence_band_eV": 1.1, "below_conduction_band_eV": 4.0}, {"charges": "0/-1", "above_valence_band_eV": 2.37, "below_conduction_band_eV": 2.74}, {"charges": "-1/-3", "above_valence_band_eV": 2.49, "below_conduction_band_eV": 2.62}]}, "structure": {"cell": {"a": 5.142, "b": 19.161, "c": 8.147}, "sites": [["Rb", "4c", 0, 0.2282, 0.25], ["Sm", "4c", 0, 0.9945, 0.25], ["Mo", "8d", 0.0208, 0.4011, 0.5134], ["O", "8d", 0.1017, 0.3174, 0.9783], ["O", "8d", 0.2253, 0.4037, 0.3393], ["O", "8d", 0.2473, 0.4641, 0.0019], ["O", "8d", 0.2369, 0.41, 0.6834]], "relaxed_in": "r²SCAN", "starting_structure": "a measured one from the Crystallography Open Database"}, "ground_state": {"method": "r²SCAN", "program": "our DFT code", "energy_above_hull_meV_per_atom": 0, "magnetic_order_without_4f_moments": "none"}, "notes_on_the_results": {"notes": ["Charges from +1 to −3 were calculated, in a supercell of 96 atoms whose images lie 9.6 Å apart. There, at one mean-value k-point, away from Γ, VASP relaxed 46 defect structures with PBEsol, and then, with r²SCAN, the best at each charge that the defect held. A relaxation stops, often at its first step in the second functional, once it is predicted to gain under 4 meV more in the first or 8 meV in the second, and that gain is counted. One that runs out of steps may have up to 50 meV left. The size correction (after Kumagai and Oba) uses a static permittivity taken as 6.3 to 10.8 by axis. In our DFT code's perturbation theory with r²SCAN a polar vibration is too near zero in frequency to fix the permittivity, and that vibration is taken as real and very soft.", "VASP then ran HSE06 on five of the defect's structures and on the perfect cell, with the atoms held. Those are the states that were stable in r²SCAN or might become so, and the hybrid hasn't tested any other charge. The valence-band top is the perfect cell's highest level, moved by r²SCAN's step from its k-point to the true top, and the gap of 5.1 eV is HSE06's by our DFT code. The 4f electrons of Sm are held in the core, so any band edge, level or trapping that they would bring is left out.", "As the Fermi level rises through the gap, the defect's charge goes from +1 to 0, then −1, then −3. (+1/0) lies 1.10 eV above the valence-band top and 4.00 eV below the conduction-band bottom. (0/−1) lies 2.37 eV above the valence-band top and 2.74 eV below the conduction-band bottom. (−1/−3) lies 2.49 eV above the valence-band top and 2.62 eV below the conduction-band bottom. It takes more than one electron at once (negative U), and there the charge −2 lies 0.14 eV higher.", "Counting from the valence-band top, the study from r²SCAN's energies, in the same gap, has (+1/0) at 1.01 eV; (0/−1) at 2.23 eV; (−1/−2) at 2.45 eV; (−2/−3) at 2.50 eV.", "At a charge of −3, its 8 nearest O (at first 2.34 to 2.55 Å away) move by up to 0.3 Å outwards. At a charge of −1, one O atom nearby moves 1.2 Å, and then has 1 O at 1.44 Å, while 4 other O atoms move 0.7 to 1.1 Å. At a charge of 0, with one unpaired electron and 91% of the atoms' spin on two O, one O atom nearby moves 1.3 Å, and then has 1 O at 1.34 Å, while 4 other O atoms move 0.7 to 1.1 Å. At a charge of +1, its 8 nearest O (at first 2.34 to 2.55 Å away) move by 0.1 to 0.6 Å outwards, and 4 atoms have between them formed 2 O–O bonds of 1.47 to 1.50 Å.", "At a charge of 0, HSE06 leaves a force of 1.8 eV/Å, net of any in the perfect cell, on an atom, so that state might gain up to some tenths of an eV by relaxing.", "The study in r²SCAN has these doubts, which the hybrid hasn't tested. With the Fermi level at the conduction-band bottom, Rb on Sm's site and a distant vacancy of Rb together cost 0.9 eV less, so there this vacancy may turn into such a pair.", "In the study in r²SCAN, the last hole at a charge of +1 is bound hardly more deeply, if at all, than one that traps itself in the perfect crystal, which gains 0.86 eV with its self-interaction avoided. So it may belong or pass to the host, and that charge may not be stable. In such a compound of Mo, HSE06's gap may be too wide as well as too narrow, and the levels' depths err with it.", "The remaining notes are on the crystal's structure and ground state.", "Learned potentials relaxed some other structures of this formula and put them higher, and DFT didn't calculate them, so one may still be lower."], "on_the_method": {"known_error": "This sort of defect wasn't checked systematically, but donors' levels deeper than 0.1 eV were 0.3 eV from measured ones on average, and anion vacancies' 0.5 eV."}}, "run_times": {"this_property": ["Our DFT code, r²SCAN single point (48 atoms, 12 k-points): 25 s on 4 vCPUs (Intel Xeon).", "Our DFT code, HSE06 single point with band energies (48 atoms, 8 k-points, bands at 1 k-point): 2.6 min on 32 vCPUs (Intel Xeon).", "Our DFT code, r²SCAN single point with band energies (48 atoms, 24 k-points, bands at 4 k-points): 14 s on 16 vCPUs (AMD EPYC).", "Our DFT code, r²SCAN DFPT Γ-point phonons, permittivity and Born charges with their ground state (48 atoms, 12 k-points): 37 min on 16 vCPUs (Intel Xeon).", "pydefect, finite-size charge corrections, 53 runs: 2 to 4 s each on 4 vCPUs, summing to 2.1 min.", "Its runs, timed or not, include those on the perfect crystal, and the semilocal search for the defect's structures."]}}